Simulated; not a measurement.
{"formula": "Zr3C2S", "space_group": "P6_3/mmc", "property": "surface energy and work function", "of": {"face": "(0 0 0 1)", "termination": "half a plane of S, with Zr at 1.86 Å beneath it as cut"}, "method": {"name": "r²SCAN on a slab", "program": "dft", "known_error": "In our r²SCAN tests, work functions were 0.2 eV too low on average and up to 0.7 (37 faces of 16 crystals), and five elements' mean surface energies within 21% of measurement; compounds' are untested."}, "notes": ["The surface stress is rough: in our test on one face of a metal, it went from 0.8 to 1.9 N/m with the mesh and the thickness.", "The cut leaves half of one plane on each side, and a face that ends in a whole plane can have very different values.", "The cut breaks 29.8 Zr–S (2.70 Å) and 9.9 Zr–Zr (3.71 Å) bonds per nm², for the two new faces together.", "The slab is bare and stoichiometric. A learned potential (PET-OMat) chose its cut and starting positions, from which r²SCAN relaxed it. A reconstruction may have been missed, and no other thickness was tried."], "values": {"surface_energy_J_per_m2": 1.6, "work_function_eV": 5.02, "tensile_surface_stress_averaged_over_directions_N_per_m": 1.8, "outer_atoms_move_out_from_slab_middle_A": {"S": -0.12}}, "structure": {"cell": {"a": 3.41, "c": 17.556}, "sites": [["Zr", "2a", 0, 0, 0], ["Zr", "4f", "1/3", "2/3", 0.1444], ["C", "4f", "1/3", "2/3", 0.5795], ["S", "2b", 0, 0, 0.25]], "relaxed_in": "r²SCAN", "starting_structure": "a calculated one from the Open Quantum Materials Database", "slab": {"atoms": 24, "thickness_A": 17.6, "surface_cell": {"a": 3.41, "b": 5.91, "gamma": 90.0}}}, "ground_state": {"method": "r²SCAN", "program": "dft", "energy_above_hull_meV_per_atom": 0, "magnetic_order": "none"}, "run_times": {"this_property": ["The learned potential PET-OMat, first guess at the structure, which DFT may not use (12 atoms): 8 s on 4 vCPUs (Intel Xeon).", "The learned potential PET-OMat, screening and relaxations of candidate slabs, 4 runs: from 40 s (at most 112 atoms, 1 face) to 2.6 min (at most 112 atoms, 13 faces) on 16 vCPUs (AMD EPYC), summing to 6.3 min.", "r²SCAN relaxation in a fixed cell, 3 runs (cell with vacuum): from 32 s (24 atoms, 77 k-points, 7 steps) to 2.4 min (48 atoms, 33 k-points, 6 steps) on 16 vCPUs, summing to 4.1 min.", "r²SCAN single point, 6 runs: from 32 s (24 atoms, 640 k-points) to 2.6 min (48 atoms, 64 k-points, cell with vacuum) on 16 vCPUs, summing to 5.9 min.", "Together these used 4.4 vCPU-hours.", "These runs were for 3 cuts of its faces together."]}}